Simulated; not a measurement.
{"formula": "Zr2TiRh4As4", "space_group": "Pm", "property": "Bader charges", "method": {"name": "r²SCAN, with Bader's analysis of the density", "program": "our DFT code", "known_error": "In our tests on over 100 crystals, our DFT code's and VASP's mean charges of an element differed by 0.01 e in the median, and by about 0.3 e at most, in perchlorates, where our DFT code's match a calculation with all the electrons."}, "notes": ["Sites are numbered by element in the order of the structure's list, and are given only where an element's atoms differ by 0.05 e or more.", "A Bader charge is not an oxidation state: in a salt it's usually smaller, and in an alloy it also counts how the atoms share the space.", "Our own script averages the atoms' charges, and gives any maximum of the density on a bond between two like atoms of a non-metal or metalloid to those atoms.", "Electrons between the atoms, as in an electride, count as an atom's unless the density has a maximum there."], "values": {"mean_charges_e": {"Zr": 1.69, "Ti": 1.44, "Rh": -0.62, "As": -0.58}, "charges_of_unlike_sites_e": {"Rh1": -0.58, "Rh2": -0.58, "Rh3": -0.62, "Rh4": -0.71, "As1": -0.46, "As2": -0.53, "As3": -0.76, "As4": -0.58}, "mean_basin_volumes_Å3": {"Zr": 13.5, "Ti": 10.6, "Rh": 18.1, "As": 19.2}}, "structure": {"cell": {"a": 6.355, "b": 3.938, "c": 7.461, "beta": 90.74}, "sites": [["Zr", "1a", 0, 0, 0], ["Zr", "1b", 0.0674, 0.5, 0.6246], ["Ti", "1a", 0.5107, 0, 0.1445], ["Rh", "1a", 0.3829, 0, 0.7617], ["Rh", "1a", 0.9058, 0, 0.3704], ["Rh", "1b", 0.1929, 0.5, 0.2548], ["Rh", "1b", 0.7049, 0.5, 0.8837], ["As", "1a", 0.3042, 0, 0.4372], ["As", "1a", 0.7552, 0, 0.6773], ["As", "1b", 0.3145, 0.5, 0.9446], ["As", "1b", 0.7746, 0.5, 0.2171]], "relaxed_in": "r²SCAN", "starting_structure": "a calculated one from the Open Quantum Materials Database"}, "ground_state": {"method": "r²SCAN", "program": "our DFT code", "energy_above_hull_meV_per_atom": 95, "magnetic_order": "none"}, "run_times": {"this_property": ["Our DFT code, r²SCAN single point with Bader charges (11 atoms, 480 k-points): 50 s on 16 vCPUs (Intel Xeon)."]}}